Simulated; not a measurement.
{"formula": "Rb2NaTiCl6", "space_group": "C2/m", "property": "relaxed structure and formation energy", "method": {"name": "r²SCAN+U+rVV10 (U = 1.4 eV on Ti)", "program": "dft", "known_error": "On oxides and halides with a U in our tests, it missed measured formation enthalpies by 0.03 eV per atom and volumes by 2% on average. Its competing phases and elements may have used any of our builds. Put on one zero, their energies agreed within 0.13 meV per atom in nine of ten, but about one magnetic run in fifty ended in another state."}, "notes": ["A learned potential took the relaxation's first steps, and DFT finished it. No distortion of lower symmetry was looked for, except any that an order of spins or orbitals brings, so the crystal may be unstable against one.", "The hull is built from a list of measured and predicted phases of these elements, in the same method. Most of those were relaxed by a learned potential and then loosely by DFT, which in a few left the potential's cell as it was.", "The energies of the metals with a U, and of O₂, F₂ and Cl₂, each have a shift that is fitted to measured formation enthalpies.", "A label such as Cl1 counts that element's sites, in the structure's order.", "The formation energy is relative to bcc Rb, bcc Na, Ti's fitted energy and Cl₂'s fitted energy.", "Our list of phases has no other structure of this formula, so none was compared.", "Its gap is called direct or indirect in the zone of the magnetic cell, which is twice as large as the crystal's primitive cell and folds its bands.", "In our tests on five chlorides and bromides, the gap in r²SCAN with a U was up to 1.5 eV too narrow.", "r²SCAN+U+rVV10 can choose the wrong magnetic order, or give one to a crystal that really has none.", "A U can give moments to a compound with one d electron that really has none, as it does the metal SrVO₃, and VO₂, whose ions really pair.", "With a U, an order of the d orbitals can distort a crystal far more than it really does."], "caution": "Some of these results are doubtful; see the notes after them.", "values": {"formation_energy_eV_per_atom": -2.115, "energy_above_hull_meV_per_atom": 7, "band_gap_eV": 1.82, "gap_is_direct": false, "least_direct_gap_eV": 1.86, "density_g_per_cm3": 2.75, "volume_Å3_per_atom": 27.44, "magnetic_order": "antiferromagnetic", "kind_of_order_is_decided_in_this_method": false, "net_moment_μB_per_formula_unit": 0.0, "dimensions_of_bonding": 3, "is_polar": false, "nearest_neighbours_Å": {"Ti–Cl": 2.43, "Na–Cl": 2.68, "Rb–Cl": 3.43}, "neighbours": {"Rb": "9 Cl at 3.43 to 3.53 Å [3 more Cl at 4.16 to 4.19 Å]", "Na": "6 Cl (2 at 2.68 and 4 at 2.70 Å) [NaCl₆ octahedron, angles 80 to 100°]", "Ti": "6 Cl (4 at 2.43 and 2 at 2.46 Å) [TiCl₆ octahedron]", "Cl1": "1 Ti at 2.46 Å, 1 Na at 2.68 Å and 3 Rb (1 at 3.43 and 2 at 3.51 Å)", "Cl2": "1 Ti at 2.43 Å, 1 Na at 2.70 Å and 3 Rb (1 at 3.47, 1 at 3.52 and 1 at 3.53 Å)"}, "shortest_distances_of_other_pairs_Å": {"Na–Ti": 3.2}, "lowest_mixture_of_other_formulas": [{"formula": "Rb3Ti2Cl9", "space_group": "Cmc2_1", "share_of_atoms": 0.7, "formation_energy_eV_per_atom": -2.116, "structure_is_by_analogy": true}, {"formula": "NaCl", "space_group": "Fm-3m", "share_of_atoms": 0.2, "formation_energy_eV_per_atom": -2.091, "structure_is_from": "the Materials Project"}, {"formula": "RbCl", "space_group": "Pm-3m", "share_of_atoms": 0.1, "formation_energy_eV_per_atom": -2.226, "structure_is_from": "the Materials Project"}], "energy_above_that_mixture_meV_per_atom": 7}, "structure": {"cell": {"a": 12.219, "b": 7.015, "c": 6.402, "beta": 90.69}, "sites": [["Rb", "4i", 0.3323, 0, 0.7146], ["Na", "2a", 0, 0, 0], ["Ti", "2c", 0, 0, 0.5], ["Cl", "4i", 0.1642, 0, 0.282], ["Cl", "8j", 0.0816, 0.2468, 0.7191]], "relaxed_in": "r²SCAN+U+rVV10 (U = 1.4 eV on Ti)", "before_relaxation": {"source": "a calculated one, made by putting other elements into a structure from the Materials Project or the Crystallography Open Database and relaxing it with the learned potential PET-OMat", "space_group": "P-3m1", "cell": {"a": 7.292, "c": 6.717}, "sites": [["Rb", "2d", "1/3", "2/3", 0.3172], ["Na", "1a", 0, 0, 0], ["Ti", "1b", 0, 0, 0.5], ["Cl", "6i", 0.1579, 0.8421, 0.7121]]}}, "notes_on_the_results": {"notes": ["The lowest orders that were compared lie within 1 meV per magnetic atom of each other, so in this method the crystal would order only below about 10 K, if at all, unless other pairs of spins couple more strongly.", "The crystal's relaxation began in space group P-3m1 with 10 atoms in the primitive cell, and didn't keep that symmetry.", "Through its 6 Cl, Na shares faces with 2 Ti. Through its 6 Cl, Ti shares faces with 2 Na. That count leaves out Rb.", "The RbCl in the mixture lies 5 meV per atom below its usual form, which is in space group Fm-3m (COD 9009736).", "The magnetic order is undecided, since the lowest states are too close to rank with confidence.", "The gap depends on the order: in r²SCAN+U+rVV10 and on the same k-points, another state, with a net moment of 1.0 μB per formula unit, has a gap that is 0.18 eV narrower.", "Occupations of the d shells' natural orbitals, out of 1 for each spin, with U = 1.4 eV on Ti: Ti, majority 0.99, 0.27, 0.24, 0.10 × 2 and minority 0.23, 0.22, 0.09 × 2, 0.07.", "The electrons with a U may settle in several states, and this is the lowest that a search found in this cell. The orbitals with a U have less symmetry than the starting structure, and the atoms were free to follow."]}, "run_times": {"relaxation_and_ground_state": ["The learned potential PET-MAD, first guess at the structure, which DFT may not use (10 atoms): 12 s on 4 vCPUs (AMD EPYC).", "r²SCAN+U+rVV10 single point, 11 runs: from 9 s (10 atoms, 24 k-points, light settings) to 25 s (20 atoms, 12 k-points, spin-polarised, light settings) on 4 vCPUs (Intel Xeon), summing to 3.0 min.", "r²SCAN+U+rVV10 single point, 7 runs (20 atoms, spin-polarised): from 7 s (16 k-points, light settings) to 22 s (81 k-points) on 16 vCPUs (Intel Xeon), summing to 81 s.", "r²SCAN+U+rVV10 search for the lowest filling of the orbitals, 3 runs (spin-polarised, light settings): from 62 s (20 atoms, 8 k-points) to 3.0 min (10 atoms, 8 k-points) on 4 vCPUs (Intel Xeon), summing to 6.8 min.", "r²SCAN+U+rVV10 relaxation, 5 runs (10 atoms, spin-polarised): from 13 s (144 k-points, 2 steps) to 22 s (36 k-points, 6 steps) on 16 vCPUs (Intel Xeon), summing to 89 s.", "r²SCAN+U+rVV10 single point with band energies, 2 runs (20 atoms, 81 k-points, spin-polarised): 28 s (bands at 47 k-points) and 34 s (bands at 27 k-points) on 16 vCPUs (Intel Xeon).", "Together these used 1.7 vCPU-hours."]}}